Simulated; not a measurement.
{"property": "core-level binding energies and their shifts (XPS)", "surface": "bare wurtzite ZnO(10-10)", "species": "What this step leaves on the surface.", "step": "Dissociative adsorption, on bare wurtzite ZnO(10-10): Ti(OiPr)₄ dissociates at its bond to OiPr", "equation": "Ti(OiPr)₄ → Ti(OiPr)₃* + OiPr*", "notation": "A star marks what is bound to the surface. OiPr is isopropoxo.", "molecules": ["Ti(OiPr)₄, tetraisopropoxotitanium (TTIP)"], "structure_from": "r²SCAN+rVV10 in our DFT code relaxed it, after a search with a learned potential. In that functional the step's energy is -3.63 eV, where a negative one is downhill. That doesn't show that the step occurs, and the product may have lower forms.", "series": ["Core levels after a step on several surfaces: Ti(OiPr)₄ dissociates at its bond to OiPr, changing the surface", "Core levels after a step on bare wurtzite ZnO(10-10): TiL₄ dissociates at its bond to L, changing the ligand L"], "slab": "The slab was cut from the bulk crystal, with 4 bilayers, of which the lowest 2 are held. Its back is bare and relaxed. Here its cell has 64 Zn, 68 O, Ti, 12 C and 28 H in all, on 1.34 nm², which makes 0.75 of the added species per nm².", "definition": "A binding energy is the energy that takes one electron out of that atom's core shell, with the other electrons relaxed and the nuclei held, as in the main line of an X-ray photoelectron spectrum (XPS). It counts from the clean face's vacuum level, with the substrate's own lines held where they are on the clean face, as spectra are aligned in practice. A measured spectrum counts from the sample's Fermi level, and so lies several eV lower, so it's the distances between the lines here, the substrate's included, that compare with one. A shift is this line less the other, so that a positive one is a higher binding energy. Its initial-state part is the change in the depth of the shell's Kohn–Sham level without a hole, and its final-state part is the rest, which is negative where the hole is better screened. Satellites, multiplets and vibrations are left out.", "method": "Plane-wave PAW DFT in VASP 6.6.1, in r²SCAN, HSE06 and PBEsol, all on that one structure, with a cutoff of 450 eV, real-space projectors, Gaussian smearing of 0.05 eV, the Γ point, and the Coulomb kernel cut off across the vacuum. The PAW files are Zn, O, Ti_sv, C and H. Each energy is the difference of two self-consistent total energies, with and without the hole (ΔSCF). The hole is spherical and has no spin, and the rest of the core is frozen. The runs have no spin. The electron leaves the slab. Our own classical correction turns the thin slab, with a hole in every cell, into a thick solid with one hole. It treats the hole as a charge in a layered dielectric (after Komsa and Pasquarello, Phys. Rev. Lett. 110, 095505, 2013), whose permittivity is the slab's own answer to a field in r²SCAN. With a hole the bands' fillings are held, with few or no empty bands, so VASP's warnings of too few bands and of their order are expected. The energy is minimised until a step gains under 3 meV, or for at most 16 steps (twice, if those still gain over 30), in PBEsol from the ground state's orbitals, and then in each other functional from the last one's. That aims at the state which grows out of the ground state, though where the hole pulls an empty level down, electrons can drift into it. Charges are Bader's, from critic2, and count the hole's own. They're only a rough guide to a shift, since a hole makes its atom's basin swell, and the border between two atoms of one element moves easily. So a species' gain of Bader electrons overstates what the hole draws from the slab, most of all where its atom is bonded to the surface. A bond here is a distance within about 0.4 Å of the sum of two covalent radii.", "scale": "The calculation gives only differences, so each functional is made to match one measured line of each element, which no shift depends on: Ti 2p3/2 at 453.8 eV from the Fermi level in titanium (as given by the X-Ray Data Booklet), with HSE06 made to match r²SCAN on TiCl4 gas instead; O 1s at 539.9 eV in H2O gas (as given by Ozaki et al., 2016); C 1s at 290.84 eV in CH4 gas (as given by Wang and Chong, 2025); Zn 2p3/2 at 1021.8 eV from the Fermi level in zinc (as given by the X-Ray Data Booklet), with HSE06 made to match r²SCAN on ZnMe2 gas instead. ", "known_errors": "Our lab check was on OH, water and small molecules on oxides, half of them on TiO₂. r²SCAN missed 14 measured shifts between two lines of one element in one sample by 0.30 eV on average, or 11% of their mean size (HSE06 by 0.31 eV and PBEsol by 0.29 eV), and by 1.1 at most, and had the right sign in 14 of the 14 of 0.2 eV or more. It missed 4 distances between lines of unlike elements by 0.34 eV on average, or 0.16% (HSE06 by 0.26 eV and PBEsol by 0.53 eV), and by 0.5 at most. That met our own marks. It had no case like this one, with such a species on this sort of substrate, so these values' errors may be larger. A transition metal's own line in a compound is less sure: r²SCAN missed 6 measured shifts of Ti, Cr, Fe and Co between gases by 0.45 eV on average, or 18% (HSE06 by 0.30 eV). The scale of Ti and Zn is set in a metallic crystal, and carries over to other materials less well. On such scales r²SCAN's binding energies of gases were off from measurements by -0.1 to +0.1 eV for Sn, -1.2 to -0.3 eV for Ti, -1.1 to -0.3 eV for Cr, +0.3 to +0.4 eV for Fe and +0.2 to +0.9 eV for Co (at most 0.3%), and no other element was tested. A distance between such a line and another element's has that error too, and shifts between like compounds should be surer. On the molecules by which we chose the PAW files, r²SCAN's shifts differed on average from those of all-electron PySCF, whose whole core relaxes, by 0.09 eV for Ti (3%; 3 molecules; 0.10 eV in the final-state part alone), 0.03 eV for O (2%; 8 molecules; 0.05 eV in the final-state part alone), 0.05 eV for C (1%; 10 molecules; 0.03 eV in the final-state part alone) and 0.14 eV for Zn (6%; 3 molecules; 0.29 eV in the final-state part alone). In tests on a few insulators and semiconductors, a line moved by 0.03 eV on average and 0.16 at most with the holes twice as far apart, at the same coverage (21 holes, in PBEsol); by 0.03 eV on average and 0.10 at most with a thicker slab (9 holes, in PBEsol); by 0.01 eV on average and 0.08 at most with a finer k-mesh (15 holes, in PBEsol); by 0.03 eV on average and 0.13 at most with a cutoff of 600 eV and exact projectors (9 holes, in r²SCAN). Between our thin slabs of one compound, the distance of the substrate's own lines from each other varies by up to about 0.4 eV (0.7 in SrTiO₃). No shift of a surface species from a free molecule was checked against measurements, and such a one also has the error of the face's vacuum level. The lines are for this coverage, and include the field of the species in the other cells. In three PBEsol tests outside metals, a quarter of the coverage moved a line by 0.14 to 0.37 eV, or 14 to 27% of the species' change to the vacuum level. A line also depends on its structure: bonds 0.02 Å shorter moved one molecule's Hf 4f by 0.22 eV.", "substrate": {"about": "Its own lines are of a hole on one atom near the clean slab's middle, which is only 5 Å under its outermost atoms, moved by their initial-state shifts to the mean of that element's atoms there.", "binding_energy_eV": {"Zn 2p3/2": {"r²SCAN": 1026.1, "HSE06": 1026.16, "PBEsol": 1026.03}, "O 1s": {"r²SCAN": 535.47, "HSE06": 535.37, "PBEsol": 535.62}}, "electronic_permittivity_in_the_slab's_middle_in_r²SCAN": 4.6, "change_of_the_vacuum_level_from_the_clean_face's_in_r²SCAN_eV": -1.11}, "lines": [{"line": "Ti 2p3/2", "atom": "Ti1", "which_is": "Ti in C9H21O3Ti, bonded to 3 O, and to 2 O and Zn of the surface", "atoms_like_it_with_itself": 1, "bond_lengths_ang": {"O": [1.77, 1.95, 1.96], "surface O": [1.96, 2.02], "surface Zn": [2.62]}, "height_over_the_clean_face's_outermost_heavy_atom_ang": 1.3, "doubt": "Its energy was slow to settle, probably as electrons drifted into a level that the hole pulls down. So every functional's value may include some or all of that transfer, and a measured line may be split, or lie higher. ", "binding_energy_eV": {"r²SCAN": 462.88, "HSE06": 463.28, "PBEsol": 462.51}, "shifts": [{"from": "free Ti(OiPr)4's Ti bonded to 4 O", "eV": {"r²SCAN": 0.59, "HSE06": 0.81, "PBEsol": 0.53}, "initial-state_part_in_r²SCAN_eV": 2.27, "final-state_part_in_r²SCAN_eV": -1.68}], "in_r²SCAN": {"bader_charge_without_and_with_the_hole_e": [2.26, 2.0], "species'_gain_of_bader_electrons_with_the_hole": 0.64, "correction_for_the_hole's_images_already_included_eV": 2.61}}, {"line": "O 1s", "atom": "O2", "which_is": "O in C3H7O, bonded to C, and to 2 Zn of the surface", "atoms_like_it_with_itself": 1, "bond_lengths_ang": {"C": [1.43], "surface Zn": [1.97, 2.06]}, "height_over_the_clean_face's_outermost_heavy_atom_ang": 1.4, "binding_energy_eV": {"r²SCAN": 535.7, "HSE06": 535.61, "PBEsol": 535.86}, "shifts": [{"from": "the substrate's own line", "eV": {"r²SCAN": 0.23, "HSE06": 0.24, "PBEsol": 0.24}, "initial-state_part_in_r²SCAN_eV": -0.39, "final-state_part_in_r²SCAN_eV": 0.62}, {"from": "free Ti(OiPr)4's O bonded to C and Ti", "eV": {"r²SCAN": -0.62, "HSE06": -0.73, "PBEsol": -0.57}, "initial-state_part_in_r²SCAN_eV": 0.43, "final-state_part_in_r²SCAN_eV": -1.05}], "in_r²SCAN": {"bader_charge_without_and_with_the_hole_e": [-1.19, -0.73], "species'_gain_of_bader_electrons_with_the_hole": 0.27, "correction_for_the_hole's_images_already_included_eV": 2.69}}, {"line": "C 1s", "atom": "C3", "which_is": "C in C9H21O3Ti, bonded to H, O and 2 C", "atoms_like_it_with_itself": 2, "bond_lengths_ang": {"H": [1.1], "O": [1.44], "C": [1.51, 1.52]}, "height_over_the_clean_face's_outermost_heavy_atom_ang": 2.3, "binding_energy_eV": {"r²SCAN": 291.42, "HSE06": 291.49, "PBEsol": 291.37}, "shifts": [{"from": "free Ti(OiPr)4's C bonded to H, O and 2 C", "eV": {"r²SCAN": -0.33, "HSE06": -0.33, "PBEsol": -0.41}, "initial-state_part_in_r²SCAN_eV": 0.86, "final-state_part_in_r²SCAN_eV": -1.19}], "in_r²SCAN": {"bader_charge_without_and_with_the_hole_e": [0.5, -0.59], "species'_gain_of_bader_electrons_with_the_hole": 0.19, "range_of_the_like_atoms'_initial-state_shifts_from_this_one_eV": [0.0, 0.2], "correction_for_the_hole's_images_already_included_eV": 2.77}}, {"line": "C 1s", "atom": "C4", "which_is": "C in C9H21O3Ti, bonded to H, O and 2 C", "atoms_like_it_with_itself": 1, "bond_lengths_ang": {"H": [1.1], "O": [1.42], "C": [1.52, 1.52]}, "height_over_the_clean_face's_outermost_heavy_atom_ang": 3.3, "binding_energy_eV": {"r²SCAN": 292.41, "HSE06": 292.51, "PBEsol": 292.35}, "shifts": [{"from": "free Ti(OiPr)4's C bonded to H, O and 2 C", "eV": {"r²SCAN": 0.66, "HSE06": 0.68, "PBEsol": 0.57}, "initial-state_part_in_r²SCAN_eV": 1.67, "final-state_part_in_r²SCAN_eV": -1.01}], "in_r²SCAN": {"bader_charge_without_and_with_the_hole_e": [0.56, -0.54], "species'_gain_of_bader_electrons_with_the_hole": 0.21, "correction_for_the_hole's_images_already_included_eV": 2.89}}, {"line": "O 1s", "atom": "O5", "which_is": "O in C9H21O3Ti, bonded to C and Ti, and to Zn of the surface", "atoms_like_it_with_itself": 2, "bond_lengths_ang": {"C": [1.44], "Ti": [1.96], "surface Zn": [2.07]}, "height_over_the_clean_face's_outermost_heavy_atom_ang": 1.7, "binding_energy_eV": {"r²SCAN": 536.49, "HSE06": 536.5, "PBEsol": 536.57}, "shifts": [{"from": "the substrate's own line", "eV": {"r²SCAN": 1.02, "HSE06": 1.12, "PBEsol": 0.95}, "initial-state_part_in_r²SCAN_eV": 0.54, "final-state_part_in_r²SCAN_eV": 0.48}, {"from": "free Ti(OiPr)4's O bonded to C and Ti", "eV": {"r²SCAN": 0.17, "HSE06": 0.16, "PBEsol": 0.14}, "initial-state_part_in_r²SCAN_eV": 1.36, "final-state_part_in_r²SCAN_eV": -1.19}], "in_r²SCAN": {"bader_charge_without_and_with_the_hole_e": [-1.17, -0.73], "species'_gain_of_bader_electrons_with_the_hole": 0.28, "range_of_the_like_atoms'_initial-state_shifts_from_this_one_eV": [0.0, 0.06], "correction_for_the_hole's_images_already_included_eV": 2.71}}, {"line": "O 1s", "atom": "O6", "which_is": "O in C9H21O3Ti, bonded to C and Ti", "atoms_like_it_with_itself": 1, "bond_lengths_ang": {"C": [1.42], "Ti": [1.77]}, "height_over_the_clean_face's_outermost_heavy_atom_ang": 2.6, "binding_energy_eV": {"r²SCAN": 537.11, "HSE06": 537.15, "PBEsol": 537.14}, "shifts": [{"from": "the substrate's own line", "eV": {"r²SCAN": 1.64, "HSE06": 1.77, "PBEsol": 1.52}, "initial-state_part_in_r²SCAN_eV": 1.17, "final-state_part_in_r²SCAN_eV": 0.47}, {"from": "free Ti(OiPr)4's O bonded to C and Ti", "eV": {"r²SCAN": 0.79, "HSE06": 0.81, "PBEsol": 0.7}, "initial-state_part_in_r²SCAN_eV": 1.99, "final-state_part_in_r²SCAN_eV": -1.2}], "in_r²SCAN": {"bader_charge_without_and_with_the_hole_e": [-1.12, -0.69], "species'_gain_of_bader_electrons_with_the_hole": 0.29, "correction_for_the_hole's_images_already_included_eV": 2.77}}, {"line": "C 1s", "atom": "C7", "which_is": "C in C9H21O3Ti, bonded to 3 H and C", "atoms_like_it_with_itself": 4, "bond_lengths_ang": {"H": [1.09, 1.09, 1.09], "C": [1.51]}, "height_over_the_clean_face's_outermost_heavy_atom_ang": 3.4, "binding_energy_eV": {"r²SCAN": 289.97, "HSE06": 289.98, "PBEsol": 289.91}, "shifts": [{"from": "free Ti(OiPr)4's C bonded to 3 H and C", "eV": {"r²SCAN": -0.18, "HSE06": -0.19, "PBEsol": -0.25}, "initial-state_part_in_r²SCAN_eV": 0.78, "final-state_part_in_r²SCAN_eV": -0.96}], "in_r²SCAN": {"bader_charge_without_and_with_the_hole_e": [0.02, -1.12], "species'_gain_of_bader_electrons_with_the_hole": 0.19, "range_of_the_like_atoms'_initial-state_shifts_from_this_one_eV": [-0.08, 0.29], "correction_for_the_hole's_images_already_included_eV": 2.91}}, {"line": "C 1s", "atom": "C8", "which_is": "C in C9H21O3Ti, bonded to 3 H and C", "atoms_like_it_with_itself": 2, "bond_lengths_ang": {"H": [1.09, 1.09, 1.09], "C": [1.52]}, "height_over_the_clean_face's_outermost_heavy_atom_ang": 4.2, "binding_energy_eV": {"r²SCAN": 290.78, "HSE06": 290.81, "PBEsol": 290.72}, "shifts": [{"from": "free Ti(OiPr)4's C bonded to 3 H and C", "eV": {"r²SCAN": 0.63, "HSE06": 0.64, "PBEsol": 0.56}, "initial-state_part_in_r²SCAN_eV": 1.47, "final-state_part_in_r²SCAN_eV": -0.84}], "in_r²SCAN": {"bader_charge_without_and_with_the_hole_e": [0.28, -1.08], "species'_gain_of_bader_electrons_with_the_hole": 0.19, "range_of_the_like_atoms'_initial-state_shifts_from_this_one_eV": [0.0, 0.34], "correction_for_the_hole's_images_already_included_eV": 3.03}}, {"line": "C 1s", "atom": "C9", "which_is": "C in C3H7O, bonded to H, O and 2 C", "atoms_like_it_with_itself": 1, "bond_lengths_ang": {"H": [1.1], "O": [1.43], "C": [1.52, 1.52]}, "height_over_the_clean_face's_outermost_heavy_atom_ang": 2.3, "binding_energy_eV": {"r²SCAN": 290.89, "HSE06": 290.92, "PBEsol": 290.9}, "shifts": [{"from": "free Ti(OiPr)4's C bonded to H, O and 2 C", "eV": {"r²SCAN": -0.85, "HSE06": -0.91, "PBEsol": -0.88}, "initial-state_part_in_r²SCAN_eV": 0.22, "final-state_part_in_r²SCAN_eV": -1.07}], "in_r²SCAN": {"bader_charge_without_and_with_the_hole_e": [0.52, -0.59], "species'_gain_of_bader_electrons_with_the_hole": 0.19, "correction_for_the_hole's_images_already_included_eV": 2.79}}, {"line": "C 1s", "atom": "C10", "which_is": "C in C3H7O, bonded to 3 H and C", "atoms_like_it_with_itself": 2, "bond_lengths_ang": {"H": [1.09, 1.09, 1.1], "C": [1.52]}, "height_over_the_clean_face's_outermost_heavy_atom_ang": 3.1, "binding_energy_eV": {"r²SCAN": 289.84, "HSE06": 289.84, "PBEsol": 289.81}, "shifts": [{"from": "free Ti(OiPr)4's C bonded to 3 H and C", "eV": {"r²SCAN": -0.31, "HSE06": -0.33, "PBEsol": -0.36}, "initial-state_part_in_r²SCAN_eV": 0.63, "final-state_part_in_r²SCAN_eV": -0.94}], "in_r²SCAN": {"bader_charge_without_and_with_the_hole_e": [-0.01, -1.12], "species'_gain_of_bader_electrons_with_the_hole": 0.15, "range_of_the_like_atoms'_initial-state_shifts_from_this_one_eV": [0.0, 0.09], "correction_for_the_hole's_images_already_included_eV": 2.87}}, {"line": "Zn 2p3/2", "atom": "Zn11", "which_is": "surface Zn bonded to 4 O, and to Ti of the species", "atoms_like_it_with_itself": 1, "bond_lengths_ang": {"O": [1.85, 1.92, 2.01, 2.04], "species Ti": [2.62]}, "height_over_the_clean_face's_outermost_heavy_atom_ang": -1.4, "binding_energy_eV": {"r²SCAN": 1026.8, "HSE06": 1026.89, "PBEsol": 1026.67}, "shifts": [{"from": "the substrate's own line", "eV": {"r²SCAN": 0.7, "HSE06": 0.73, "PBEsol": 0.64}, "initial-state_part_in_r²SCAN_eV": 0.99, "final-state_part_in_r²SCAN_eV": -0.29}], "in_r²SCAN": {"bader_charge_without_and_with_the_hole_e": [1.22, 1.8], "correction_for_the_hole's_images_already_included_eV": 2.52}}, {"line": "O 1s", "atom": "O12", "which_is": "surface O bonded to 3 Zn, and to Ti of the species", "atoms_like_it_with_itself": 2, "bond_lengths_ang": {"Zn": [2.01, 2.05, 2.09], "species Ti": [1.96]}, "height_over_the_clean_face's_outermost_heavy_atom_ang": 0.0, "binding_energy_eV": {"r²SCAN": 535.57, "HSE06": 535.55, "PBEsol": 535.67}, "shifts": [{"from": "the substrate's own line", "eV": {"r²SCAN": 0.1, "HSE06": 0.18, "PBEsol": 0.05}, "initial-state_part_in_r²SCAN_eV": 0.24, "final-state_part_in_r²SCAN_eV": -0.14}], "in_r²SCAN": {"bader_charge_without_and_with_the_hole_e": [-1.24, -0.8], "range_of_the_like_atoms'_initial-state_shifts_from_this_one_eV": [0.0, 0.17], "correction_for_the_hole's_images_already_included_eV": 2.6}}, {"line": "Zn 2p3/2", "atom": "Zn13", "which_is": "surface Zn bonded to 3 O, and to O of the species", "atoms_like_it_with_itself": 4, "bond_lengths_ang": {"O": [1.87, 1.99, 2.01], "species O": [2.07]}, "height_over_the_clean_face's_outermost_heavy_atom_ang": 0.0, "binding_energy_eV": {"r²SCAN": 1026.28, "HSE06": 1026.34, "PBEsol": 1026.19}, "shifts": [{"from": "the substrate's own line", "eV": {"r²SCAN": 0.18, "HSE06": 0.18, "PBEsol": 0.16}, "initial-state_part_in_r²SCAN_eV": 0.13, "final-state_part_in_r²SCAN_eV": 0.05}], "in_r²SCAN": {"bader_charge_without_and_with_the_hole_e": [1.28, 1.87], "range_of_the_like_atoms'_initial-state_shifts_from_this_one_eV": [-0.19, 0.31], "correction_for_the_hole's_images_already_included_eV": 2.57}}], "agreement_of_the_functionals": {"shifts_whose_sign_they_agree_on": 15, "shifts_whose_sign_they_disagree_on": 0, "other_shifts_within_0.1_eV_of_zero_in_one_or_more": 1, "their_mean_span": "0.11 eV, or 19% of the shifts' mean size"}, "clean_face's_top_atoms'_binding_energies_in_r²SCAN_eV": ["O bonded to 3 Zn, 0.0 Å deep: 534.74", "Zn bonded to 3 O, 0.3 Å deep: 1026.92", "Zn bonded to 4 O, 0.8 Å deep: 1025.75", "O bonded to 4 Zn, 1.0 Å deep: 535.83"], "structure": {"about": "In Å, with z along the outward normal. The atoms with lines are numbered, and the rest of the species and the slab's nearest atoms follow.", "cell_ang": [[12.903, 0.0, 0.0], [0.0, 10.392, 0.0], [0.0, 0.0, 25.0]], "atoms": ["Ti1 0.00 0.00 0.00", "O2 3.10 7.42 0.20", "C3 2.70 1.02 1.02", "C4 -1.04 -2.06 2.08", "O5 1.40 1.30 0.46", "O6 -0.25 -1.15 1.32", "C7 2.61 0.01 2.14", "C8 -2.00 -1.29 2.97", "C9 3.18 6.30 1.07", "C10 4.51 6.37 1.82", "Zn11 0.04 -0.11 -2.62", "O12 1.32 -0.78 -1.22", "Zn13 1.57 2.51 -1.21", "C 1.99 6.29 2.01", "H 5.34 6.32 1.11", "H 4.58 7.30 2.39", "H 4.62 5.52 2.50", "H 3.17 5.37 0.49", "H 1.96 7.21 2.60", "H 1.07 6.21 1.43", "H 2.03 5.44 2.69", "C -1.77 -3.02 1.15", "H -1.46 -0.62 3.63", "H -2.69 -0.71 2.35", "H -2.58 -1.99 3.58", "H -0.34 -2.63 2.70", "H -1.08 -3.56 0.50", "H -2.32 -3.78 1.71", "H -2.52 -2.46 0.56", "C -3.01 2.39 1.66", "C -1.51 2.12 1.59", "C -0.70 3.40 1.72", "O -1.24 1.47 0.33", "H -3.28 2.79 2.64", "H -3.29 3.14 0.91", "H -3.58 1.48 1.47", "H -1.23 1.42 2.38", "H -0.97 4.10 0.93", "H 0.37 3.19 1.66", "H -0.90 3.87 2.69", "C 3.31 2.34 1.47", "H 3.59 -0.11 2.60", "H 2.31 -0.97 1.76", "H 1.90 0.35 2.90", "H 3.34 0.58 0.23", "H 4.34 2.18 1.80", "H 3.32 3.09 0.68", "H 2.74 2.75 2.31", "O -0.04 -0.93 -4.27", "O 1.59 4.38 -1.24", "O 0.00 1.77 -2.22", "Zn 1.72 7.60 -1.20", "O 3.13 1.75 -2.18", "Zn -1.62 2.55 -1.32", "O -1.40 -0.68 -1.28", "Zn 4.58 7.69 -1.20", "Zn 3.15 -0.22 -2.08", "O -1.64 4.43 -1.28", "Zn -1.58 -2.58 -1.60", "O 4.75 -0.80 -1.27", "O 4.77 4.37 -1.27", "O 3.15 6.97 -2.39", "Zn 3.17 5.03 -2.13", "Zn 4.77 2.56 -1.64", "Zn 1.62 -0.16 -5.01", "O 0.06 -3.36 -2.12", "Zn -1.70 -0.16 -4.99", "O -3.23 -3.33 -2.17", "O 8.03 4.46 -1.26", "Zn -0.03 2.51 -4.07", "Zn 8.03 2.64 -1.62", "Zn 0.00 5.01 -2.06"]}, "run_times": ["the ground state of a slab in VASP, in PBEsol and then r²SCAN and then HSE06, with its answer to a field (173 atoms): 4,179 s on 16 vCPUs (Intel Xeon).", "a core hole of a slab in VASP, in PBEsol and then r²SCAN and then HSE06, 13 runs (173 atoms): 2,227 to 4,985 s each on 16 vCPUs (AMD EPYC, Intel Xeon)."]}